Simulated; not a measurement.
{"formula": "Cs2W3O9(TeO3)", "space_group": "P6_3", "property": "the elastic constants, and the bulk, shear and Young's moduli", "method": {"name": "small strains, starting from the crystal as relaxed in BLYP", "program": "our DFT code", "run_in": "BLYP", "as_run": ["Our DFT code strained the relaxed crystal, in BLYP."], "by_quantity": ["bulk modulus: BLYP, Hill's mean"], "in_general": "The cell is strained slightly along each independent direction, its atoms are relaxed, and the elastic constants are read from the stresses, in the ground state's own method and magnetic order. The moduli are Hill's means for a dense polycrystal at 0 K. They say how a perfect crystal gives at first, and nothing of when it yields or breaks. Our DFT code, VASP or ABINIT gives the forces and stresses, and our own scripts fit the constants to them. Outside our DFT code they also relax the atoms, and they correct VASP's stress for its cutoff."}, "notes": ["Our DFT code strained the relaxed crystal, in BLYP."], "caution": "Some of these results are doubtful; see the notes after them.", "values": {"bulk_modulus_in_GPa": 41, "shear_modulus_in_GPa": 19, "Young's_modulus_in_GPa": 49}, "structure": {"cell": {"a": 7.477, "c": 13.293}, "sites": [["Cs", "2b", "1/3", "2/3", 0], ["Cs", "2b", "1/3", "2/3", 0.3733], ["W", "6c", 0.1457, 0.3374, 0.6755], ["Te", "2a", 0, 0, 0.4494], ["O", "6c", 0.0907, 0.5478, 0.6424], ["O", "6c", 0.1213, 0.2461, 0.1809], ["O", "6c", 0.1294, 0.8651, 0.5155], ["O", "6c", 0.1888, 0.3803, 0.806]], "relaxed_in": "BLYP", "starting_structure": "a measured one from the Crystallography Open Database"}, "notes_on_the_results": {"notes": ["Elastic constants in GPa (atoms relaxed under strains of about 1%, x along a and y in the plane of a and b): C₁₁ = 118, C₁₂ = 51.7, C₁₃ = 20.0, C₃₃ = 34.3, C₄₄ = 9.7.", "A polycrystal, by Hill's mean: bulk modulus 41.1 GPa, shear modulus 18.9 GPa, Young's modulus 49.1 GPa, Poisson's ratio 0.30. The crystal is so anisotropic that the mean is only a rough guide, since Reuss's and Voigt's bounds put the bulk modulus between 31.7 and 50.4 GPa and the shear modulus between 15.3 and 22.4 GPa."]}, "run_times": {"this_calculation": ["Our DFT code, BLYP relaxation in a fixed cell for the elastic constants, 5 runs (36 atoms, 48 k-points): from 16 s (3 steps) to 2.2 min (8 steps) on 16 vCPUs, summing to 5.7 min."]}}